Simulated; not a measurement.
{"series": "Reductive elimination of H–OiPr from MH(OiPr), in the gas", "what_changes": "the central atom, M", "about": "These values are gathered from the members' own records, and the series may have further members that aren't given here. A pair of members is compared in the methods that have both. The methods disagree on it if two put it in opposite orders, each by more than any stated margin, and it's otherwise too close to tell if one is within that margin. Signs are counted likewise. A percentage is null where the mean size is within the margin. Agreement between methods doesn't show that they're right.", "quantities": [{"quantity": "the reaction's enthalpy at 298 K, in kJ/mol", "methods_and_checks": ["Single points, in Gaussian bases, on PBE0-D3(BJ) structures, with shared vibrational and spin–orbit terms. CCSD(T) is in a triple-zeta basis, with MP2's correction to quadruple zeta. A member may never have been made. The check that follows covers only the members that are marked as within it. On 16 measured enthalpies of reductive elimination (of H2, CH4, SiH4 or a halogen, mostly from groups 13 and 14), ωB97M-V is off by a mean of 11 kJ/mol (3.7%), and passes the marks that were set beforehand."], "members": [{"member": "ZnH(OiPr)", "ωB97M-V": 25.2, "PBE0-D3(BJ)": 24.4, "r²SCAN-D4": 49.0, "ωB97M(2)": 32.6, "CCSD(T)": 39.7}, {"member": "SeH(OiPr)", "ωB97M-V": 89.8, "PBE0-D3(BJ)": 98.8, "r²SCAN-D4": 104.0, "ωB97M(2)": 100.1, "CCSD(T)": 89.9}], "agreement": {"margin": 4.0, "all methods": {"on_each_member's_sign": {"agree": 2, "disagree": 0}, "on_each_pair's_order": {"agree": 1, "disagree": 0}}, "PBE0-D3(BJ) against ωB97M-V": {"on_each_member's_sign": {"agree": 2, "disagree": 0}, "on_each_pair's_order": {"agree": 1, "disagree": 0}, "mean_difference": 4.1, "mean_absolute_difference_as_percent_of_the_mean_size": 8.5, "mean_absolute_difference_in_changes_between_members_as_percent_of_their_mean_size": 15.2}, "r²SCAN-D4 against ωB97M-V": {"on_each_member's_sign": {"agree": 2, "disagree": 0}, "on_each_pair's_order": {"agree": 1, "disagree": 0}, "mean_difference": 19.0, "mean_absolute_difference_as_percent_of_the_mean_size": 33.0, "mean_absolute_difference_in_changes_between_members_as_percent_of_their_mean_size": 14.9}, "ωB97M(2) against ωB97M-V": {"on_each_member's_sign": {"agree": 2, "disagree": 0}, "on_each_pair's_order": {"agree": 1, "disagree": 0}, "mean_difference": 8.85, "mean_absolute_difference_as_percent_of_the_mean_size": 15.4, "mean_absolute_difference_in_changes_between_members_as_percent_of_their_mean_size": 4.5}, "CCSD(T) against ωB97M-V": {"on_each_member's_sign": {"agree": 2, "disagree": 0}, "on_each_pair's_order": {"agree": 1, "disagree": 0}, "mean_difference": 7.3, "mean_absolute_difference_as_percent_of_the_mean_size": 12.7, "mean_absolute_difference_in_changes_between_members_as_percent_of_their_mean_size": 22.3}}}, {"quantity": "the saddle point's enthalpy over the separate reactants at 298 K, in kJ/mol", "methods_and_checks": ["Single points, in Gaussian bases, on PBE0-D3(BJ) structures, with shared vibrational and spin–orbit terms. CCSD(T) is in a triple-zeta basis, with MP2's correction to quadruple zeta. A member may never have been made. The check that follows covers only the members that are marked as within it. A check on 9 measured activation energies (of β-hydride elimination from alkyls of B, Al and Ga, and of the decay of SiH4, Si2H6 and GeH4) missed its marks, as only 5 gave a saddle in PBE0. With ωB97M-V added for such saddles, 9 of the same cases give one, and ωB97M-V is off by a mean of 10 kJ/mol (6.3%), and most on Si2H6, whose saddle lies under its products. Its changes between like molecules are 83% off, and too few are clear for a verdict."], "members": [{"member": "ZnH(OiPr)", "ωB97M-V": 272.4, "PBE0-D3(BJ)": 255.7, "r²SCAN-D4": 248.8, "ωB97M(2)": 271.3, "CCSD(T)": 258.0}, {"member": "SeH(OiPr)", "note": "The saddle is a singlet, and leads to products of that spin or to their complex. Reaching the triplet product needs a change of spin, and a saddle in that spin may lie lower.", "ωB97M-V": 165.7, "PBE0-D3(BJ)": 160.3, "r²SCAN-D4": 152.9, "ωB97M(2)": 162.3, "CCSD(T)": 158.7}], "agreement": {"margin": 4.0, "all methods": {"on_each_member's_sign": {"agree": 2, "disagree": 0}, "on_each_pair's_order": {"agree": 1, "disagree": 0}}, "PBE0-D3(BJ) against ωB97M-V": {"on_each_member's_sign": {"agree": 2, "disagree": 0}, "on_each_pair's_order": {"agree": 1, "disagree": 0}, "mean_difference": -11.0, "mean_absolute_difference_as_percent_of_the_mean_size": 5.0, "mean_absolute_difference_in_changes_between_members_as_percent_of_their_mean_size": 10.6}, "r²SCAN-D4 against ωB97M-V": {"on_each_member's_sign": {"agree": 2, "disagree": 0}, "on_each_pair's_order": {"agree": 1, "disagree": 0}, "mean_difference": -18.2, "mean_absolute_difference_as_percent_of_the_mean_size": 8.3, "mean_absolute_difference_in_changes_between_members_as_percent_of_their_mean_size": 10.1}, "ωB97M(2) against ωB97M-V": {"on_each_member's_sign": {"agree": 2, "disagree": 0}, "on_each_pair's_order": {"agree": 1, "disagree": 0}, "mean_difference": -2.25, "mean_absolute_difference_as_percent_of_the_mean_size": 1.0, "mean_absolute_difference_in_changes_between_members_as_percent_of_their_mean_size": 2.2}, "CCSD(T) against ωB97M-V": {"on_each_member's_sign": {"agree": 2, "disagree": 0}, "on_each_pair's_order": {"agree": 1, "disagree": 0}, "mean_difference": -10.7, "mean_absolute_difference_as_percent_of_the_mean_size": 4.9, "mean_absolute_difference_in_changes_between_members_as_percent_of_their_mean_size": 6.9}}}]}